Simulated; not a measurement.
{"formula": "Sr3Ce2UAs6", "space_group": "C2/m", "property": "altermagnetism and spin splitting", "method": {"name": "r²SCAN+rVV10", "program": "dft", "known_error": "Its classing of a given order agreed with a second analysis for all 137 antiferromagnets in our tests, so it is as sure as the calculated order and structure."}, "notes": ["These values belong to the calculated collinear order, which may well not be the real one, and another order would have others.", "The values leave out spin–orbit coupling.", "The remaining notes are on the crystal's structure and ground state.", "r²SCAN leaves the 4f electron of trivalent Ce at the Fermi level, which can make an insulator a metal. A partly filled 4f shell has several states in r²SCAN, and a calculation can end in one that is up to 0.1 eV per atom above the lowest.", "A partly filled 5f shell has several states in r²SCAN, and a calculation can end in one that is up to 0.1 eV per atom above the lowest, with another gap and another ranking of the magnetic orders. In our tests, r²SCAN's volumes for metals with moments on uranium ran from 4% too small to 7% too large.", "The moments on uranium are the spins alone, without the orbital moment, which opposes the spin and is usually as large or larger. The real moments on uranium, and their order, may be quite different, and in many such metals they vanish.", "r²SCAN+rVV10 can give a metal moments that are too large, or that the real one lacks, and can choose the wrong order."], "structure": {"cell": {"a": 7.445, "b": 12.894, "c": 7.503, "beta": 109.33}, "sites": [["Sr", "2a", 0, 0, 0], ["Sr", "4g", 0, 0.3311, 0], ["Ce", "4h", 0, 0.1663, 0.5], ["U", "2d", 0, 0.5, 0.5], ["As", "4i", 0.2528, 0, 0.7199], ["As", "8j", 0.2341, 0.3393, 0.7206]], "relaxed_in": "r²SCAN+rVV10", "starting_structure": "a calculated one from the Alexandria database"}, "values": {"is_altermagnet": false, "largest_spin_moment_within_a_sphere_μB": 1.63}, "ground_state": {"method": "r²SCAN+rVV10", "program": "dft", "energy_above_hull_meV_per_atom": 0, "magnetic_order": "antiferromagnetic"}, "notes_on_the_results": {"notes": ["In the calculated order, U spins are parallel out to 7.45 Å, and opposed in all of the U–U pairs at 7.50 Å and in all at 8.65 Å. In the calculated order, Ce spins are parallel out to 7.45 Å, and opposed in all of the Ce–Ce pairs at 7.50 Å and in none at 8.60 Å. The real crystal's pattern can be another.", "It isn't an altermagnet, since a translation takes one spin's atoms to the other's, which makes the two spins' bands the same at every k-point. None of the orders that were searched is one.", "The remaining notes are on the crystal's structure and ground state.", "The ground state's Fermi level lies less than 0.1 eV above a gap of about 0.5 eV, with 2 electrons between them for every 24 atoms, and less than 0.1 eV below a gap of about 0.4 eV, with 2 holes between them for every 24 atoms. DFT can miss strong correlation in the 5f bands of uranium, so the real states at the Fermi level may be quite different."]}}